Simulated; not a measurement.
{"formula": "Cd3BeTe4", "space_group": "P-43m", "property": "point defect", "of": {"defect": "Te on Cd's site"}, "method": {"name": "r²SCAN+rVV10 supercell at one k-point, searched from several starting structures in PBEsol, corrected for its size, and set against HSE06's band edges", "program": "VASP 6.6.1, with our DFT code for the band edges and the permittivity, and pydefect 0.10.1 for the correction"}, "notes": ["Charges from +4 to −2 were calculated, in a supercell of 48 atoms whose images lie 10.9 Å apart. There, at one mean-value k-point, away from Γ, VASP relaxed 26 defect structures with PBEsol, and then, with r²SCAN+rVV10, the best at each charge that the defect held. A relaxation stops, often at its first step in the second functional, once it is predicted to gain under 4 meV more in the first or 8 meV in the second, and that gain is counted. One that runs out of steps may have up to 50 meV left. The size correction (after Kumagai and Oba) uses a static permittivity of 10.2.", "Only the nearest neighbours are listed, so longer bonds may be left out.", "The remaining notes are on the crystal's structure and ground state.", "The gap in r²SCAN+rVV10 is typically 20 to 30% too narrow, by our tests.", "With spin–orbit coupling a gap in r²SCAN+rVV10 is usually too narrow, so it needn't be nearer the real one than the gap without."], "caution": "Some of these results are doubtful; see the notes after them.", "values": {"host_band_gap_eV": 2.1, "stable_charges": [2, 1, 0, -2], "further_charges_may_be_stable": true, "transition_levels": [{"charges": "+2/+1", "above_valence_band_eV": 0.23, "below_conduction_band_eV": 1.87}, {"charges": "+1/0", "above_valence_band_eV": 0.49, "below_conduction_band_eV": 1.61}, {"charges": "0/-2", "above_valence_band_eV": 1.34, "below_conduction_band_eV": 0.76}], "formation_energy_with_fermi_level_at_valence_band_top_eV": {"+2": 0.69, "+1": 0.93, "0": 1.42, "-1": 2.82, "-2": 4.1}, "formation_energy_with_fermi_level_in_mid_gap_eV": 1.42, "growth_for_these_energies": {"favours_the_defect": "most", "chemical_potentials_from_elements_at_0_K_eV": {"Te": 0.0, "Cd": -1.03}, "in_equilibrium_with": ["the phases into which the crystal would decompose, in its place", "elemental Te", "solid CdTe from the Materials Project"]}, "opposite_growth": {"chemical_potentials_from_elements_at_0_K_eV": {"Te": -0.92, "Cd": -0.11}, "in_equilibrium_with": ["the phases into which the crystal would decompose, in its place", "elemental Be", "solid BeTe from the Materials Project", "solid CdTe from the Materials Project"], "adds_to_formation_energy_eV": 1.84}, "unpaired_electrons": {"+2": 0, "+1": 1, "0": 0, "-2": 0}, "capture_of_a_carrier": {"charge_before": -2, "captures": "hole", "zero_phonon_line_eV": 1.28, "relaxation_energy_eV": 0.32, "mean_phonon_energy_meV": 15, "huang_rhys_factor": null, "classical_barrier_to_nonradiative_capture_eV": 0.73, "emission_peak_if_radiative_eV": 0.96, "emission_width_at_300_K_eV": 0.31}}, "structure": {"cell": {"a": 6.294}, "sites": [["Cd", "3c", 0, 0.5, 0.5], ["Be", "1a", 0, 0, 0], ["Te", "4e", 0.2278, 0.2278, 0.2278]], "relaxed_in": "r²SCAN+rVV10", "starting_structure": "a calculated one, made by putting other elements into a structure from the Materials Project or the Crystallography Open Database and relaxing it with the learned potential PET-OMat"}, "ground_state": {"method": "r²SCAN+rVV10", "program": "our DFT code", "energy_above_hull_meV_per_atom": 30, "magnetic_order": "none"}, "notes_on_the_results": {"notes": ["Aligned by the mean electrostatic potential, HSE06's valence-band top lies 0.22 eV below r²SCAN+rVV10's, and its conduction-band bottom 0.16 eV above r²SCAN+rVV10's, whose gap is 1.71 eV with the supercell's settings. These values leave out spin–orbit coupling, which narrows the ground state's gap by 0.26 eV. Unless it is said below, a deep level stays put while those edges move, so its depth changes by that edge's shift.", "The level (0/−2) takes more than one electron at once, but there the charge −1 lies 0.06 eV higher, so near that a negative U isn't shown.", "At a charge of +2, it has 4 Te at 2.95 to 3.00 Å, where Cd had 4 Te at 2.82 Å. At a charge of +1, with one unpaired electron and 73% of the atoms' spin on two Te, it has 4 Te at 2.86 to 3.31 Å, where Cd had 4 Te at 2.82 Å, and lies 0.5 Å off the site. At a charge of 0, it has 3 Te at 2.81 to 3.00 Å, where Cd had 4 Te at 2.82 Å (of which 1 Te is now 3.65 Å away), and lies 0.9 Å off the site. At a charge of −2, it has 2 Te at 2.82 to 3.33 Å and 2 Cd at 2.88 Å, where Cd had 4 Te at 2.82 Å (of which 2 Te are now 3.76 Å away), and lies 1.8 Å off the site, and one Te atom has moved 1.3 Å away from the defect's site, and two Te have formed a bond of 3.21 Å.", "These energies put the crystal 30 meV per atom above its competing phases of other formulas, which is within the functional's error, so it is taken as level with them, which narrows the chemical potentials' range or fixes them.", "At a charge of −2 the defect can capture a hole from the valence-band top, which frees 1.28 eV. The atoms then move, by 11.6 amu^½ Å in mass-weighted distance, and give 0.32 eV to phonons, so the emission peaks at 0.96 eV. Of that relaxation, 0.07 eV is the correction for the cell's size, mostly for the ions' polarisation beyond it. The motion and its forces are only those within the cell. By the forces that set off that motion, the phonons' mean energy is 15 meV, and so the Huang–Rhys factor is 21. That makes the band 0.16 eV wide at half its height in the cold, and 0.31 eV at 300 K. The two states' parabolas cross 0.73 eV up, which is the classical barrier to capture without light. Any error in HSE06's gap passes into these energies. This capture is at the level (−1/−2), 1.28 eV above the valence-band top and 0.82 eV below the conduction-band bottom. That isn't among the levels above, since the state at a charge of −1 misses being stable by 0.06 eV where it comes nearest. In that state, with one unpaired electron and 77% of the atoms' spin on two Te, it has 3 Te at 2.81 to 3.31 Å and 1 Cd at 2.96 Å, where Cd had 4 Te at 2.82 Å (of which 1 Te is now 3.68 Å away), and lies 1.4 Å off the site, and one Te atom has moved 0.9 Å away from the defect's site. Stiff modes rule the phonons' mean energy, and far softer ones the atoms' motion, so that Huang–Rhys factor can't be trusted. In our tests in GaN, this method's emission peaks were 0.15 to 0.9 eV too low.", "That near the valence-band top, and at so high a charge, (+2/+1) may not lie in the gap at all, given the error of the correction for the cell's size.", "With the Fermi level less than 0.05 eV below the conduction-band bottom its energy is below zero, so it would form until it had pushed the Fermi level back."], "on_the_method": {"known_error": "This sort of defect wasn't checked systematically, but donors' levels deeper than 0.1 eV were 0.4 eV from measured ones on average, and anion vacancies' 0.6 eV; formation energies were 0.5 eV off for Schottky and Frenkel pairs, nearly all in halides, and a like calculation of neutral oxygen vacancies was 0.8 eV off."}}, "run_times": {"this_property": ["Our DFT code, r²SCAN single point, 2 runs (8 atoms): 6 s (54 k-points) and 12 s (256 k-points) on 4 vCPUs (AMD EPYC).", "Our DFT code, r²SCAN single point with band energies, 2 runs (8 atoms, 54 k-points): 6 s (bands at 8 k-points) and 7 s (bands at 19 k-points) on 4 vCPUs (AMD EPYC).", "Our DFT code, HSE06 single point with band energies (8 atoms, 54 k-points, bands at 2 k-points): 37 s on 16 vCPUs (AMD EPYC).", "Our DFT code, r²SCAN single point with band energies (8 atoms, 5×5×5 k-mesh, bands at 4 k-points): 9 s on 4 vCPUs (AMD EPYC).", "Our DFT code, r²SCAN DFPT Γ-point phonons, permittivity and Born charges with their ground state (8 atoms, 54 k-points, 6×6×6 k-mesh for the density and further k-points of its own for the field's response): 1.8 min on 4 vCPUs (AMD EPYC).", "pydefect, finite-size charge corrections, 27 runs: 2 to 4 s each on 4 vCPUs (AMD EPYC), summing to 67 s.", "Its runs, timed or not, include those on the perfect crystal, and any on an element, but not those behind its hull of competing phases."]}}